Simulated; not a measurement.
{"formula": "KMnF3", "space_group": "Pm-3m", "property": "relaxed structure and ground state", "method": {"name": "rVV10", "program": "VASP 6.6.1", "in_general": "The crystal is relaxed with density functional theory in VASP, a plane-wave PAW code, using rVV10, a nonlocal van der Waals functional, with spin. DFT starts from a learned potential's guess (PET-MAD or PET-OMat) where that lies near the starting structure, and from the starting structure too where the guess goes far. A few collinear magnetic orders are tried wherever a moment survives, and the relaxation keeps the starting symmetry unless such an order lowers it. All this is at 0 K, for perfectly ordered crystals, without zero-point energy, spin–orbit coupling or a Hubbard U. VASP gives the energies, forces and stresses, and our own optimiser moves the atoms and the cell, with the stress corrected for the finite cutoff.", "caveats": ["This functional's exchange is a GGA's, which makes a magnetic insulator's gap far too narrow, or closes it. In our test rev-vdW-DF2 gave NiCl₂ 1.0 eV, where HSE06 gave 4.2."]}, "notes": ["This functional's exchange is a GGA's, which makes a magnetic insulator's gap far too narrow, or closes it. In our test rev-vdW-DF2 gave NiCl₂ 1.0 eV, where HSE06 gave 4.2."], "values": {"volume_Å3_per_atom": 14.87, "density_g_per_cm3": 3.37, "formation_energy_eV_per_atom": -2.699, "band_gap_eV": 2.04, "least_direct_gap_eV": 2.21, "magnetic_order": "antiferromagnetic", "net_spin_moment_μB_per_formula_unit": 0.0, "largest_atomic_spin_moment_μB": 4.09}, "structure": {"cell": {"a": 4.205}, "sites": [["K", "1a", 0, 0, 0], ["Mn", "1b", 0.5, 0.5, 0.5], ["F", "3c", 0, 0.5, 0.5]], "relaxed_in": "rVV10", "starting_structure": "a measured one from the Crystallography Open Database", "before_relaxation": {"space_group": "Pm-3m", "cell": {"a": 4.189}, "sites": [["K", "1a", 0, 0, 0], ["Mn", "1b", 0.5, 0.5, 0.5], ["F", "3c", 0, 0.5, 0.5]]}}, "measured": ["Measured at 298 K: a = 4.189 Å (Ivanov et al., Acta Crystallographica B, 2004; COD 2102562). The relaxed volume is 1.1% larger."], "notes_on_the_results": {"notes": ["Relaxed KMnF₃: space group Pm-3m, 5 atoms in the primitive cell, 14.87 Å³ per atom, 3.37 g/cm³", "Neighbours: K has 12 F at 2.97 Å [KF₁₂ cuboctahedron]. Mn has 6 F at 2.10 Å [MnF₆ octahedron]. F has 2 Mn at 2.10 Å (180° apart) and 4 K at 2.97 Å. The shortest K–Mn distance is 3.64 Å.", "Formation energy: −2.699 eV per atom, from bcc K (space group Im-3m), antiferromagnetic γ-Mn (space group I4/mmm, not its usual form) and F₂ molecules.", "Magnetism: antiferromagnetic, with no net moment. Spins are opposed in all of the Mn–Mn pairs at 4.20 Å and in none at 5.95 Å. The spins form alternating (111) layers, 2.4 Å apart. The pairs that F bridges at over 140° are Mn–F–Mn at 4.20 Å (180°), all opposed. The moments within atomic spheres, whose radii are about 0.4 of each atom's shortest bond and so grow with it, are Mn ±4.09 μB.", "This is the lowest state found from four collinear starts. On the structure relaxed from parallel spins, rougher runs with fewer k-points give the states these energies in meV per Mn, by the share of Mn–Mn pairs that are opposed: this order (all at 4.22 Å), −90; 2/3 at 4.22 Å, −63; 1/3 at 4.22 Å, −34; parallel, 0. With each relaxed and with the full k-points, this state lies 95 meV per Mn below parallel spins.", "Band gap (rVV10): 2.04 eV, indirect. The least direct gap is 2.21 eV. That is in the zone of the magnetic cell, which is twice as large as the crystal's primitive cell and folds its bands."]}, "run_times": {"this_calculation": ["VASP, rVV10 single point, 8 runs (spin-polarised): from 21 s (5 atoms, 54 k-points, light settings) to 72 s (10 atoms, 4×4×4 k-mesh, light settings) on 16 vCPUs, summing to 5.9 min.", "The learned potential PET-OMat, finite-difference Hessian to precondition DFT's relaxation, 3 runs: from 8 s (5 atoms) to 10 s (10 atoms) on 4 vCPUs (AMD EPYC), summing to 27 s.", "VASP, rVV10 relaxation, 3 runs (spin-polarised, 3 steps): from 71 s (5 atoms, 128 k-points) to 99 s (10 atoms, 3×3×3 k-mesh) on 16 vCPUs, summing to 4.2 min.", "VASP, rVV10 single point with band energies (10 atoms, 5×5×5 k-mesh, bands at 45 k-points, spin-polarised): 2.0 min on 16 vCPUs (Intel Xeon).", "Together these used 3.2 vCPU-hours."]}}